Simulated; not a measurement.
{"formula": "Hf6CuP2", "space_group": "P-62m", "property": "Bader charges", "method": {"name": "r²SCAN, with Bader's analysis of the density", "program": "our DFT code", "known_error": "In our tests on over 100 crystals, our DFT code's and VASP's mean charges of an element differed by 0.01 e in the median, and by about 0.3 e at most, in perchlorates, where our DFT code's match a calculation with all the electrons."}, "notes": ["A Bader charge is not an oxidation state: in a salt it's usually smaller, and in an alloy it also counts how the atoms share the space.", "Our own script averages the atoms' charges, and gives any maximum of the density on a bond between two like atoms of a non-metal or metalloid to those atoms.", "Electrons between the atoms, as in an electride, count as an atom's unless the density has a maximum there.", "The values leave out spin–orbit coupling."], "values": {"mean_charges_e": {"Hf": 0.97, "Cu": -1.85, "P": -1.99}, "mean_basin_volumes_Å3": {"Hf": 16.6, "Cu": 18.5, "P": 22.6}}, "structure": {"cell": {"a": 7.228, "c": 3.609}, "sites": [["Hf", "3f", 0.4125, 0, 0], ["Hf", "3g", 0.7459, 0, 0.5], ["Cu", "1a", 0, 0, 0], ["P", "2d", "1/3", "2/3", 0.5]], "relaxed_in": "r²SCAN", "starting_structure": "a calculated one from the Alexandria database"}, "ground_state": {"method": "r²SCAN", "program": "our DFT code", "energy_above_hull_meV_per_atom": 63, "magnetic_order": "none"}, "run_times": {"this_property": ["Our DFT code, r²SCAN single point with Bader charges (9 atoms, 686 k-points): 99 s on 4 vCPUs (Intel Xeon)."]}}